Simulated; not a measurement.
{"material": "CoAl(110) on Mo-ended Mo₃Si(001) (A15 structure)", "family": "metal films on silicides and a germanide", "design": {"metal": "CoAl(110)", "substrate": "Mo3Si(001):Mo"}, "interface": "CoAl(110) on Mo-ended Mo₃Si(001) (A15 structure)", "metal_structure": "caesium chloride", "model": "A clean film on a clean face, at 0 K. It is strained to a common cell with at least six of its atoms to a layer, and never to a smaller one or a multiple of that, even where the two lattices match, so it usually meets the face at many different sites. The work of adhesion is the work to part them, or twice the metal's surface energy if that is less. The contact angle follows from it by the Young–Dupré equation.", "method": "r²SCAN+rVV10 with PAW at 450 eV, in the DFT code. The learned potential PET-MAD searched for the face's reconstruction and the film's placing, and DFT relaxed the lowest that it found, with the ceramic's lower half held and the film's outer layers rigid. There is no dipole correction. Each material's crystal and surface energy, and an insulator's band edges, were calculated once beforehand, and aren't among this design's timed runs.", "check_against_measurements": {"summary": "No measurement of wetting was found for these crystals, so the values are unchecked. On insulating oxides and halides, the same method's changes were 0.73 J/m² off, against 0.84 for predicting none.", "properties": {}}, "known_limit": "The work to part is the strained film's, while the metal's surface energy is the unstrained one. The contact angle, the cap on the work of adhesion and any interface energy therefore mix the two, and may be biased where the strain changes the film's area by over 5%, as it does in this cell. The size of that bias wasn't calculated.", "warnings": ["This face's ending names its highest atoms, or an ionic crystal's highest cation, which needn't make up its whole outer plane.", "The film is perfectly ordered, and none of its elements is let gather at a face. Its contact angle is only formal."], "work_of_adhesion_J_per_m2": 3.64, "work_to_part_J_per_m2": 3.64, "work_to_part_before_sides_relax_J_per_m2": 5.19, "work_to_part_by_PET_MAD_J_per_m2": 3.13, "given_back_as_sides_relax_J_per_m2": {"film": 1.44, "ceramic": 0.1}, "contact_angle_degrees": 69, "metal_surface_energy_J_per_m2": 2.67, "ceramic_surface_energy_mean_of_both_faces_J_per_m2": 3.13, "first_layer_above_highest_ceramic_atom_angstrom": 1.56, "first_layer_to_nearest_ceramic_atom": {"Al–Mo": {"least_angstrom": 2.27, "mean_angstrom": 2.74, "film_atoms": 6, "film_atoms_near_the_least": 2, "near_means_within_angstrom": 0.35}, "Al–Si": {"least_angstrom": 2.67, "mean_angstrom": 3.39, "film_atoms": 6, "film_atoms_near_the_least": 3, "near_means_within_angstrom": 0.35}, "Co–Mo": {"least_angstrom": 2.16, "mean_angstrom": 2.63, "film_atoms": 6, "film_atoms_near_the_least": 2, "near_means_within_angstrom": 0.35}, "Co–Si": {"least_angstrom": 2.44, "mean_angstrom": 3.3, "film_atoms": 6, "film_atoms_near_the_least": 3, "near_means_within_angstrom": 0.35}}, "in_the_top_angstrom_of_a_cell_of_the_bare_face": "1 Mo and 1 Si", "area_angstrom2": 71.3, "film_principal_strains": [0.0593, -0.0013], "angle_as_laid_between_film_shortest_in_plane_bond_and_face_shortest_repeat_degrees": 0.0, "k_mesh": [5, 2, 1], "crystals": ["Mo₃Si is indexed in Pm-3n, with a = 4.874 Å, as DFT relaxed it. It started from the Crystallography Open Database's entry 1539541, which PET-MAD relaxed first.", "CoAl is indexed in Pm-3m, with a = 2.818 Å, as DFT relaxed it. It started from the Materials Project's entry mp-284, which PET-MAD relaxed first."], "structure_relaxed_by_PET_MAD": {"cell_angstrom": [[4.874, 0.0, 0.0], [0.0, 14.622, 0.0], [0.0, 0.0, 27.083]], "elements": ["Mo", "Mo", "Mo", "Mo", "Mo", "Mo", "Si", "Si", "Si", "Mo", "Mo", "Mo", "Mo", "Mo", "Mo", "Mo", "Mo", "Mo", "Si", "Si", "Si", "Mo", "Mo", "Mo", "Mo", "Mo", "Mo", "Mo", "Mo", "Mo", "Si", "Si", "Si", "Mo", "Mo", "Mo", "Mo", "Mo", "Mo", "Mo", "Mo", "Mo", "Si", "Si", "Si", "Mo", "Mo", "Mo", "Al", "Al", "Al", "Al", "Al", "Al", "Co", "Co", "Co", "Co", "Co", "Co", "Al", "Al", "Al", "Al", "Al", "Al", "Co", "Co", "Co", "Co", "Co", "Co", "Al", "Al", "Al", "Al", "Al", "Al", "Co", "Co", "Co", "Co", "Co", "Co", "Al", "Al", "Al", "Al", "Al", "Al", "Co", "Co", "Co", "Co", "Co", "Co"], "positions_angstrom": [[1.236, 14.621, 5.65], [1.236, 4.873, 5.65], [1.236, 9.747, 5.65], [3.637, 0.001, 5.65], [3.637, 4.875, 5.65], [3.637, 9.749, 5.65], [2.436, 2.437, 5.5], [2.436, 7.311, 5.5], [2.436, 12.185, 5.5], [4.874, 2.437, 6.526], [4.874, 7.311, 6.526], [4.874, 12.185, 6.526], [2.437, 3.648, 7.917], [2.437, 8.522, 7.917], [2.437, 13.396, 7.917], [2.437, 1.226, 7.917], [2.437, 6.1, 7.917], [2.437, 10.974, 7.917], [4.874, -0.0, 7.918], [4.874, 4.874, 7.918], [4.874, 9.748, 7.918], [0.0, 2.437, 9.074], [0.0, 7.311, 9.074], [0.0, 12.185, 9.074], [1.191, -0.004, 10.36], [1.219, 4.872, 10.355], [1.233, 9.753, 10.357], [3.628, -0.007, 10.355], [3.653, 4.872, 10.346], [3.67, 9.752, 10.359], [2.425, 2.434, 10.372], [2.455, 7.317, 10.374], [2.43, 12.187, 10.396], [4.846, 2.428, 11.536], [4.906, 7.318, 11.537], [4.864, 12.183, 11.511], [2.404, 3.652, 12.809], [2.493, 8.543, 12.817], [2.381, 13.405, 12.863], [2.351, 1.201, 12.811], [2.483, 6.093, 12.807], [2.456, 10.963, 12.865], [4.808, 0.003, 12.879], [4.89, 4.872, 12.821], [4.905, 9.742, 12.879], [-0.154, 2.418, 13.937], [0.121, 7.308, 13.949], [-0.019, 12.186, 13.816], [6.241, 9.789, 15.385], [7.581, 21.954, 15.435], [4.798, 12.168, 16.097], [6.871, 17.104, 15.462], [8.286, 14.59, 15.385], [3.758, 19.478, 15.27], [7.26, 12.18, 15.458], [8.668, 9.798, 15.164], [5.876, 14.561, 15.141], [6.154, 19.556, 14.929], [9.182, 17.095, 16.073], [5.246, 21.853, 16.082], [7.962, 10.894, 17.551], [4.64, 8.658, 17.666], [6.506, 13.432, 17.549], [7.994, 18.309, 17.69], [4.948, 15.661, 17.656], [6.444, 20.54, 17.576], [5.606, 10.891, 17.704], [7.099, 8.489, 17.559], [8.858, 13.428, 17.711], [5.598, 18.227, 17.633], [7.361, 15.826, 17.549], [8.822, 20.679, 17.624], [6.414, 9.718, 19.591], [8.039, 21.903, 19.591], [4.789, 12.155, 19.591], [6.414, 17.029, 19.591], [8.039, 14.592, 19.591], [4.789, 19.466, 19.591], [7.226, 12.155, 19.591], [8.851, 9.718, 19.591], [5.602, 14.592, 19.591], [7.226, 19.466, 19.591], [8.851, 17.029, 19.591], [5.602, 21.903, 19.591], [8.039, 10.936, 21.583], [4.789, 8.499, 21.583], [6.414, 13.373, 21.583], [8.039, 18.248, 21.583], [4.789, 15.81, 21.583], [6.414, 20.684, 21.583], [5.602, 10.936, 21.583], [7.226, 8.499, 21.583], [8.851, 13.373, 21.583], [5.602, 18.248, 21.583], [7.226, 15.81, 21.583], [8.851, 20.684, 21.583]]}, "structure_relaxed_by_DFT": {"cell_angstrom": [[4.874, 0.0, 0.0], [0.0, 14.622, 0.0], [0.0, 0.0, 27.083]], "elements": ["Mo", "Mo", "Mo", "Mo", "Mo", "Mo", "Si", "Si", "Si", "Mo", "Mo", "Mo", "Mo", "Mo", "Mo", "Mo", "Mo", "Mo", "Si", "Si", "Si", "Mo", "Mo", "Mo", "Mo", "Mo", "Mo", "Mo", "Mo", "Mo", "Si", "Si", "Si", "Mo", "Mo", "Mo", "Mo", "Mo", "Mo", "Mo", "Mo", "Mo", "Si", "Si", "Si", "Mo", "Mo", "Mo", "Al", "Al", "Al", "Al", "Al", "Al", "Co", "Co", "Co", "Co", "Co", "Co", "Al", "Al", "Al", "Al", "Al", "Al", "Co", "Co", "Co", "Co", "Co", "Co", "Al", "Al", "Al", "Al", "Al", "Al", "Co", "Co", "Co", "Co", "Co", "Co", "Al", "Al", "Al", "Al", "Al", "Al", "Co", "Co", "Co", "Co", "Co", "Co"], "positions_angstrom": [[1.236, 14.621, 5.65], [1.236, 4.873, 5.65], [1.236, 9.747, 5.65], [3.637, 0.001, 5.65], [3.637, 4.875, 5.65], [3.637, 9.749, 5.65], [2.436, 2.437, 5.5], [2.436, 7.311, 5.5], [2.436, 12.185, 5.5], [4.874, 2.437, 6.526], [4.874, 7.311, 6.526], [4.874, 12.185, 6.526], [2.437, 3.648, 7.917], [2.437, 8.522, 7.917], [2.437, 13.396, 7.917], [2.437, 1.226, 7.917], [2.437, 6.1, 7.917], [2.437, 10.974, 7.917], [4.874, -0.0, 7.918], [4.874, 4.874, 7.918], [4.874, 9.748, 7.918], [0.0, 2.437, 9.074], [0.0, 7.311, 9.074], [0.0, 12.185, 9.074], [1.189, -0.002, 10.37], [1.221, 4.869, 10.373], [1.232, 9.748, 10.377], [3.63, -0.002, 10.385], [3.656, 4.869, 10.367], [3.671, 9.747, 10.37], [2.421, 2.434, 10.35], [2.453, 7.308, 10.345], [2.43, 12.185, 10.364], [4.833, 2.428, 11.517], [4.908, 7.314, 11.517], [4.862, 12.182, 11.487], [2.402, 3.652, 12.81], [2.49, 8.544, 12.791], [2.381, 13.396, 12.83], [2.358, 1.198, 12.791], [2.47, 6.094, 12.799], [2.454, 10.97, 12.828], [4.813, 0.009, 12.921], [4.886, 4.863, 12.822], [4.896, 9.722, 12.904], [-0.175, 2.423, 13.896], [0.117, 7.292, 13.909], [-0.017, 12.173, 13.779], [6.263, 9.777, 15.31], [7.608, 21.956, 15.405], [4.804, 12.169, 16.052], [6.803, 17.099, 15.457], [8.259, 14.608, 15.309], [3.745, 19.461, 15.233], [7.262, 12.173, 15.426], [8.7, 9.815, 15.218], [5.835, 14.494, 15.228], [6.132, 19.543, 14.915], [9.116, 17.092, 16.044], [5.29, 21.876, 16.043], [7.971, 10.903, 17.487], [4.635, 8.674, 17.59], [6.511, 13.429, 17.484], [7.98, 18.317, 17.627], [4.974, 15.661, 17.566], [6.456, 20.544, 17.506], [5.618, 10.878, 17.621], [7.105, 8.514, 17.49], [8.862, 13.459, 17.62], [5.587, 18.247, 17.534], [7.372, 15.811, 17.484], [8.83, 20.682, 17.534], [6.418, 9.726, 19.504], [8.043, 21.911, 19.504], [4.794, 12.163, 19.504], [6.418, 17.037, 19.504], [8.043, 14.6, 19.504], [4.794, 19.474, 19.504], [7.231, 12.163, 19.504], [8.855, 9.726, 19.504], [5.606, 14.6, 19.504], [7.231, 19.474, 19.504], [8.855, 17.037, 19.504], [5.606, 21.911, 19.504], [8.043, 10.945, 21.497], [4.794, 8.508, 21.497], [6.418, 13.382, 21.497], [8.043, 18.256, 21.497], [4.794, 15.819, 21.497], [6.418, 20.693, 21.497], [5.606, 10.944, 21.497], [7.231, 8.508, 21.497], [8.855, 13.382, 21.497], [5.606, 18.256, 21.497], [7.231, 15.819, 21.497], [8.855, 20.693, 21.497]]}, "run_times": ["search of a film's placings with PET-MAD (96 atoms): 73 s on 16 vCPUs (Intel Xeon).", "r²SCAN+rVV10 relaxation of a slab, 6 runs (48 to 96 atoms): 27 to 486 s each on 16 vCPUs (AMD EPYC, Intel Xeon)."]}